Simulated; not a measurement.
{"formula": "ZnS", "space_group": "P6_3mc", "property": "band gap", "method": {"name": "HSE06, without phonons or spin–orbit coupling, but for the values that name the coupling", "program": "dft", "known_error": "In our tests on 150 semiconductors to which it gave 1 to 4 eV, HSE06 missed the measured gap by 0.3 eV on average, and was up to about 1 eV too narrow in ionic ones."}, "structure": {"cell": {"a": 3.811, "c": 49.799}, "sites": [["Zn", "2a", 0, 0, 0], ["Zn", "2a", 0, 0, 0.1252], ["Zn", "2a", 0, 0, 0.3126], ["Zn", "2b", "1/3", "2/3", 0.0626], ["Zn", "2b", "1/3", "2/3", 0.2501], ["Zn", "2b", "1/3", "2/3", 0.4375], ["Zn", "2b", "1/3", "2/3", 0.6876], ["Zn", "2b", "1/3", "2/3", 0.875], ["S", "2a", 0, 0, 0.0469], ["S", "2a", 0, 0, 0.172], ["S", "2a", 0, 0, 0.3594], ["S", "2b", "1/3", "2/3", 0.1095], ["S", "2b", "1/3", "2/3", 0.297], ["S", "2b", "1/3", "2/3", 0.4844], ["S", "2b", "1/3", "2/3", 0.7345], ["S", "2b", "1/3", "2/3", 0.9219]], "relaxed_in": "r²SCAN", "starting_structure": "a measured one from the Crystallography Open Database"}, "values": {"band_gap_eV": 3.38, "gap_type": "direct", "valence_top_at": "Γ", "conduction_bottom_at": "Γ", "least_direct_gap_eV": 3.38, "band_gap_with_spin_orbit_eV": 3.36}, "measured": ["Measured on ZnS (cubic, F-43m): band gap 3.8 eV (single crystal).", "Measured on ZnS (sphalerite, F-43m): band gap 3.6 eV.", "Measured on ZnS (sphalerite, F-43m): band gap 3.6 eV (at Γ).", "Measured on ZnS (β, F-43m): band gap 3.54 eV (300 K).", "Measured on ZnS (β, zincblende, F-43m): band gap 3.84 eV.", "Measured on ZnS (sphalerite, F-43m): band gap 3.8 eV (p-type)."], "ground_state": {"method": "r²SCAN", "program": "dft", "energy_above_hull_meV_per_atom": 0, "band_gap_eV": 2.71, "magnetic_order": "none"}, "notes_on_the_results": {"notes": ["The gap with spin–orbit coupling is HSE06's, less the 0.02 eV that the coupling takes from the gap in r²SCAN on this structure."]}, "run_times": {"this_property": ["HSE06 single point with band energies (32 atoms, 36 k-points, bands at 1 k-point): 70 s on 32 vCPUs (AMD EPYC).", "r²SCAN+SOC single point with band energies (32 atoms, 36 k-points, with a search for the band edges over many further k-points): 2.2 min on 16 vCPUs (AMD EPYC).", "Together these used 73 vCPU-minutes.", "Of these, the runs added for a study of the band edges with spin–orbit coupling (methods run: r²SCAN+SOC) used 35 vCPU-minutes.", "A calculation may also rest on runs that weren't added for it."]}}